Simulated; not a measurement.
{"formula": "Mg3CuAu12", "space_group": "P4/mmm", "property": "optical response and colour of a metal", "method": {"name": "r²SCAN", "program": "dft", "known_error": "In our tests on 21 metals, its reflectance near 633 nm missed the measured one by 4 percentage points in the median, but by 19 to 28 in copper, TiN and AuAl₂, and in an earlier test by 38 in VN."}, "notes": ["The spectrum is that of independent particles, without local fields or spin–orbit coupling. The free electrons' damping isn't calculated, but taken as 0.1 eV. The transitions between bands are smeared by 0.1 eV, and their lifetimes, which would smooth peaks and dips, are left out.", "A reflectance is a flat surface's at normal incidence, and the colour is that of its mirror reflection in daylight. They and ε are means over polarisations. The film is free-standing and has that mean ε, and the sunlight is AM1.5G. The sphere is far smaller than the wavelength, and a value for a range is a mean over photon energy. The dip is the lowest clear local minimum from 390 to 750 nm, and its place is only rough.", "r²SCAN puts the filled d bands of Au too high, so any transitions from them begin too low, in a true metal by some tenths of an eV.", "The lowest plasmon is taken as the first energy at which ε₁ rises through zero with an ε₂ under 2, or under 5 if that zero is sharp."], "values": {"unscreened_plasma_energy_of_free_electrons_eV": 7.54, "least_unscreened_plasma_energy_over_polarisations_eV": 7.24, "polarisation_of_plasmon_and_onset": "none, as they are those of the mean ε", "lowest_plasmon_eV": null, "interband_onset_eV": null, "reflectance_percent": {"450 nm": 50, "550 nm": 57, "633 nm": 81, "650 nm": 84}, "permittivity_at_633_nm": {"ε1": -11, "ε2": 4.7}, "dip_in_reflectance": {"wavelength_nm": 470, "reflectance_percent": 49}, "interband_ε2": {"0.5 eV": 86, "0.75 eV": 31, "1 eV": 13, "1.25 eV": 6.9, "1.5 eV": 4.7, "2 eV": 4.2, "3 eV": 9.6, "5 eV": 4.4}, "plasmonic_quality_−ε1/ε2_at_633_nm": 2.3, "colour_CIELAB": {"L*": 82, "a*": 12, "b*": 10, "C*": 15}, "sunlight_absorbed_by_an_opaque_piece_percent": 21, "daylight_through_a_10_nm_film_percent": 47, "width_of_hyperbolic_range_eV": 0.0, "absorption_of_a_small_sphere_in_water_um2_per_um3": {"400 to 700 nm": 26, "700 to 1350 nm": 1.3}, "mean_interband_ε2_from_800_to_2500_nm": 21}, "structure": {"cell": {"a": 4.101, "c": 16.163}, "sites": [["Mg", "1a", 0, 0, 0], ["Mg", "2g", 0, 0, 0.2542], ["Cu", "1b", 0, 0, 0.5], ["Au", "1c", 0.5, 0.5, 0], ["Au", "1d", 0.5, 0.5, 0.5], ["Au", "2h", 0.5, 0.5, 0.2533], ["Au", "4i", 0, 0.5, 0.1268], ["Au", "4i", 0, 0.5, 0.3794]], "relaxed_in": "r²SCAN", "starting_structure": "a calculated one from the Alexandria database"}, "ground_state": {"method": "r²SCAN", "program": "dft", "energy_above_hull_meV_per_atom": 20, "magnetic_order": "none"}, "notes_on_the_results": {"notes": ["The free electrons' plasma energy is 7.54 eV (7.7 across c and 7.2 along c). The mean ε₁ first rises through zero at 6.45 eV, but with an ε₂ of 3.6 that is too damped to count as a plasmon. With such a loss a zero counts only if its width is under a fifth of its energy, and this one's width is more than that energy. The mean ε has no plasmon up to 23 eV.", "Up to 8 eV, the mean ε₂ of the transitions between bands has a local peak of 11 at 2.8 eV. It is already over 1 at 0.3 eV, the lowest energy that is looked at, so no onset is given.", "The absorption of a small sphere of it in water has no strong, clear peak between 0.5 and 5 eV, but rises to 91 μm² per μm³ by 5 eV. The sphere's plasmon needs ε₁ near −3.5 and a small ε₂."]}, "run_times": {"this_property": ["r²SCAN single point with independent-particle optics (16 atoms, 256 k-points, 128-point k-mesh for the optics, 226 bands, k·p interpolation between the k-points): 4.8 min on 4 vCPUs (Intel Xeon)."]}}